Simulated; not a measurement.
{"guest": "O", "face": "Al₃Ti(110)", "about": "O on the face and between the atoms under it. That bears on whether it gathers at the face of a growing film of Al3Ti, or is buried in it. The face was cut from the crystal with a = 3.83, c = 8.61 Å, with Al outermost.", "coverage": "7 O atoms in the cell, or 10.0 on each nm². One goes under the face while the others stay on their sites.", "method": "Plane-wave PAW DFT in VASP 6.6.1, with its usual datasets at 450 eV. rev-vdW-DF2 made the structures, from the proposals of the learned potential PET-MAD. RPBE, BEEF-vdW and r²SCAN+rVV10 are single points on those, with all lengths scaled to each one's own lattice. The face is an ideal one, in a small cell with no other defect, and energies are electronic unless they say otherwise. The slab is Al42Ti12, 10.8 Å thick with its lowest 18 atoms held, in a cell of 0.70 nm² by 24.3 Å. Its k-mesh is 3×3 for structures and 4×4 shifted for energies, which are extrapolated from a Gaussian smearing of 0.2 eV, and have a dipole correction. The slab's runs have no spin, and each state was tested for a magnet from one start in rev-vdW-DF2. Against rev-vdW-DF2's, lengths are +1.0% in RPBE, +0.1% in BEEF-vdW, -0.4% in r²SCAN+rVV10. A depth is measured from the surface that a ball of radius 4 Å traces as it rolls over the film's nuclei. An atom is on the face where that is negative, shallow down to 2.15 Å, and deep from there to 5 Å.", "search": "PET-MAD relaxed 64 layers on the lone atom's sites, and DFT 3 of them. The layer is the lowest whose atoms all stay apart and on the face. It was then lowered by 1 move of a single atom to a better site on the face. The atom that goes under is PET-MAD's most weakly bound, among those whose removal moves no other by over 0.9 Å, if there are any. PET-MAD relaxed 480 starts of that atom, on the face and under it, and found 107 minima that leave the other atoms on their sites. DFT relaxed the lowest few of each zone, and also started in up to three shallow holes where PET-MAD has no minimum. A zone's state is the lowest that ended there. Any structure in which whole planes of the film had slid was set aside, even if lower, since these values are for the unfaulted film. PET-MAD then tried 96 bands between near minima, and 48 pushes of the atom. A top is the highest saddle that DFT converged on the lowest route that was found between two states, and was followed down on both sides. A route may begin at any site on the face whose depth is less than −0.8 Å, since moves along the face are taken to be easier. A lower state or route may exist, and a hop this near the face needn't have the bulk's barrier. Last, as a test, each buried state with a film atom over 0.6 Å off its clean site was shaken at random, by about 0.08 Å an atom, and relaxed again. One such shake can miss an unstable state.", "known_errors": ["Our check against measurements, mostly quoted ones, had only lone atoms in pure metals, with no halogen and only two on a lattice site. It added the interstitials' zero-point energies. For the deepest H's energy against the enthalpy of solution in the bulk, in 14 cases (H), rev-vdW-DF2 was off by a mean 0.11 eV (24% of their mean size), and by 21% in the changes between them, which met our mark. The first figure is 42% in RPBE, 52% in BEEF-vdW and 23% in r²SCAN+rVV10. For the face's state against the deepest, beside the enthalpy of segregation, in 15 cases (C, S, Si and H), rev-vdW-DF2 was off by a mean 0.29 eV (23% of their mean size), and by 56% in the changes between them, which missed our mark. The first figure is 25% in RPBE, 25% in BEEF-vdW and 30% in r²SCAN+rVV10. Those on a lattice site were off by 0.70 eV (50%) and 0.75 eV (79%), against measurements that we had marked beforehand as weak.", "For the barriers against measured ones, most of which are of diffusion in the bulk and were set beside the inner hop's, in 15 cases (C, H, N and O), rev-vdW-DF2 was off by a mean 0.24 eV (18% of their mean size), and by 34% in the changes between them, which missed our mark. The first figure is 17% in RPBE, 19% in BEEF-vdW and 19% in r²SCAN+rVV10.", "In random samples, the differences between a case's states and tops moved by a mean 0.01 eV (1% of their mean size) and at most 0.10 eV, in 174 cases, with two more k-points each way in rev-vdW-DF2. Lone atoms' formation energies then moved by a mean 0.01 eV (1% of their mean size) and at most 0.14 eV, in 171 cases. The Bader charges' grid wasn't tested.", "Our DFT code, a second code with its own datasets, differed on the energies between states and tops by a mean 0.02 eV (1% of their mean size) and at most 0.14 eV, in 122 cases, and in r²SCAN+rVV10 by a mean 0.02 eV (1% of their mean size) and at most 0.15 eV, in 122 cases. It didn't repeat the formation energies.", "On lattice sites, a larger slab moved those differences in rev-vdW-DF2 by a mean 0.11 eV (13% of their mean size) and at most 0.53 eV, in 18 cases, and the formation energies by a mean 0.09 eV (5% of their mean size) and at most 0.59 eV, in 20 cases.", "Between the atoms, a larger slab moved those differences in rev-vdW-DF2 by a mean 0.08 eV (4% of their mean size) and at most 0.37 eV, in 9 cases, and the formation energies by a mean 0.05 eV (4% of their mean size) and at most 0.20 eV, in 9 cases.", "With three times the starts, on the same potential, 1 of 119 states and 1 of 15 tops were new or over 0.05 eV lower."], "states": {"on the face": {"mean_formation_energy_eV": {"from": "H2O less H2, in the gas", "rev-vdW-DF2": -1.87, "RPBE": -1.46, "BEEF-vdW": -1.79, "r²SCAN+rVV10": -1.96, "range": "0.50 eV, 28% of their mean size", "signs": "agree"}, "in_rev-vdW-DF2": {"depth_Å": -0.32, "height_over_the_clean_face's_outermost_atoms_Å": -0.13, "nearest_neighbours_Å": {"Al": [1.79, 1.83], "Ti": [1.97]}, "nearest_other_guest_Å": 2.86, "bader_charge_e": -1.57, "largest_move_of_a_film_atom_Å": 1.25, "strain_energy_of_the_film_without_its_guests_on_the_structures_mesh_eV": 2.57, "wavenumbers_cm-1": "325 418 617", "it_and_its_neighbours_Å": "O 0.00 0.00 -0.13; Al 0.90 -1.42 0.48; Al -1.45 -0.10 -1.24; Ti 0.97 1.14 -1.42; O -0.15 2.61 1.36; O -2.82 -3.31 1.34; O -0.13 -2.79 0.59; O 2.11 -0.89 1.57; O -4.29 -0.05 0.61; O 2.46 1.59 0.16"}}, "shallow": {"energy_over_that_on_the_face_eV": {"rev-vdW-DF2": 0.1, "RPBE": 0.3, "BEEF-vdW": 0.25, "r²SCAN+rVV10": 0.08, "range": "0.22 eV, 121% of their mean size", "signs": "agree"}, "in_rev-vdW-DF2": {"depth_Å": 0.5, "height_over_the_clean_face's_outermost_atoms_Å": -0.79, "nearest_neighbours_Å": {"Al": [1.87, 1.99, 1.99], "Ti": [2.15]}, "nearest_other_guest_Å": 2.71, "bader_charge_e": -1.69, "largest_move_of_a_film_atom_Å": 0.84, "strain_energy_of_the_film_without_its_guests_on_the_structures_mesh_eV": 1.94, "wavenumbers_cm-1": "255 344 524", "it_and_its_neighbours_Å": "O 0.00 0.00 -0.79; Al 0.66 -1.03 0.62; Al 0.26 -0.63 -2.66; Al -1.83 0.60 -1.30; Ti 0.45 2.07 -1.17; O -0.66 -2.16 0.70; O 1.63 0.08 1.46; O 4.38 0.46 0.58; O -3.03 2.77 1.26; O -0.09 3.18 0.55; O 1.72 -2.42 -0.05"}}, "deep": {"energy_over_that_on_the_face_eV": {"rev-vdW-DF2": 1.38, "RPBE": 1.64, "BEEF-vdW": 1.65, "r²SCAN+rVV10": 1.56, "range": "0.27 eV, 17% of their mean size", "signs": "agree"}, "in_rev-vdW-DF2": {"depth_Å": 2.47, "height_over_the_clean_face's_outermost_atoms_Å": -2.56, "nearest_neighbours_Å": {"Al": [1.87, 1.95, 2.0], "Ti": [2.12, 2.21]}, "nearest_other_guest_Å": 2.65, "bader_charge_e": -1.75, "largest_move_of_a_film_atom_Å": 1.05, "strain_energy_of_the_film_without_its_guests_on_the_structures_mesh_eV": 2.29, "wavenumbers_cm-1": "341 365 426", "it_and_its_neighbours_Å": "O 0.00 0.00 -2.56; Al 0.94 -1.61 -2.70; Al 1.09 1.10 -1.38; Al -1.44 -0.03 -3.95; Ti -1.60 -0.16 -1.18; Ti 1.07 1.13 -4.14; O -2.23 0.79 0.72; O -0.05 3.02 1.34; O 2.71 3.46 0.53; O -0.48 -2.12 1.45; O 2.50 -1.48 0.65; O 0.25 0.23 0.06"}}}, "barriers": {"rates": "By transition-state theory for one atom, at kT/h over the highest in free energy of the top and the two states, with no tunnelling or count of equivalent paths. Only that atom vibrates, harmonically and as in rev-vdW-DF2, with modes under 50 cm⁻¹ raised to that. At a top it has the two modes across its own motion.", "°C": [200, 300, 400], "from the face to the shallow state": {"route": "PET-MAD's route has 2 saddles, of which DFT tried the highest 2.", "inward": {"rev-vdW-DF2_zero_point_change_to_the_top_eV": -0.03, "rev-vdW-DF2_prefactor_at_300_°C_per_s": "7.1e+12"}, "outward": {"rev-vdW-DF2_zero_point_change_to_the_top_eV": -0.01, "rev-vdW-DF2_prefactor_at_300_°C_per_s": "5.0e+12"}, "top_in_rev-vdW-DF2": {"height_over_the_clean_face's_outermost_atoms_Å": 0.48, "nearest_neighbours_Å": {"Al": [1.83, 1.83, 1.85]}, "nearest_other_guest_Å": 2.48, "bader_charge_e": -1.68, "largest_move_of_a_film_atom_Å": 0.89, "strain_energy_of_the_film_without_its_guests_on_the_structures_mesh_eV": 1.48, "wavenumbers_cm-1": "459 485", "it_and_its_neighbours_Å": "O 0.00 0.00 0.48; Al -0.94 -1.53 0.14; Al -0.72 0.96 -0.91; Al 1.58 -0.94 0.70; O 0.54 -2.42 0.63; O 2.72 0.14 1.37; O -3.75 0.67 0.47; O -1.53 2.36 0.85; O 1.17 3.40 0.53; O 2.88 -2.34 0.03"}, "minima_on_its_two_sides_in_rev-vdW-DF2": {"outer": {"is": "on the face", "depth_Å": -0.97, "eV_against_the_top_on_the_structures_mesh": -0.03}, "inner": {"is": "on the face", "depth_Å": -0.59, "eV_against_the_top_on_the_structures_mesh": -0.25}}}, "from the shallow state to the deep state": {"route": "PET-MAD's route has 5 saddles, of which DFT tried the highest 3. DFT tried the tops of 2 routes.", "inward": {"barrier_eV": {"rev-vdW-DF2": 1.42, "RPBE": 1.41, "BEEF-vdW": 1.53, "r²SCAN+rVV10": 1.58, "range": "0.17 eV, 11% of their mean size"}, "rev-vdW-DF2_zero_point_change_to_the_top_eV": -0.03, "rev-vdW-DF2_prefactor_at_300_°C_per_s": "6.8e+12", "log10_rate_constant_per_s": {"rev-vdW-DF2": [-2.0, 0.6, 2.4], "RPBE": [-2.0, 0.7, 2.5], "BEEF-vdW": [-3.3, -0.4, 1.6], "r²SCAN+rVV10": [-3.7, -0.8, 1.2], "range": [1.7, 1.5, 1.3]}}, "outward": {"no_single_barrier_or_rate": "On PET-MAD the route passes a minimum 1.5 eV under this state, at a depth of 0.2 Å, from which it has to climb 0.8 eV. If it is that deep, it would hold the atom, and the top's height wouldn't give the time that this way takes.", "top_over_this_state_eV": {"rev-vdW-DF2": 0.15, "RPBE": 0.08, "BEEF-vdW": 0.13, "r²SCAN+rVV10": 0.09, "range": "0.07 eV, 62% of their mean size"}}, "top_in_rev-vdW-DF2": {"depth_Å": 2.23, "height_over_the_clean_face's_outermost_atoms_Å": -2.59, "nearest_neighbours_Å": {"Al": [1.88, 1.97, 1.99], "Ti": [2.14, 2.2]}, "nearest_other_guest_Å": 2.59, "bader_charge_e": -1.75, "largest_move_of_a_film_atom_Å": 0.49, "strain_energy_of_the_film_without_its_guests_on_the_structures_mesh_eV": 1.64, "wavenumbers_cm-1": "333 383", "it_and_its_neighbours_Å": "O 0.00 0.00 -2.59; Al 0.92 -1.64 -2.61; Al -1.42 -0.06 -3.95; Al 1.12 1.15 -1.40; Ti -1.54 -0.13 -1.11; Ti 1.06 1.14 -4.14; O -2.18 0.92 0.64; O -0.21 3.37 1.07; O 2.79 3.40 0.62; O -0.52 -2.01 1.41; O 2.44 -1.42 0.67; O 0.21 0.40 -0.03"}, "minima_on_its_two_sides_in_rev-vdW-DF2": {"outer": {"is": "shallow", "depth_Å": 2.07, "eV_against_the_top_on_the_structures_mesh": -0.24}, "inner": {"is": "deep", "depth_Å": 2.48, "eV_against_the_top_on_the_structures_mesh": -0.15}}}}, "doubts": ["Some of these results are doubtful; see the notes after them."], "notes_on_the_results": {"doubts": ["The layer has rebuilt the face, with one of the film's atoms 1.3 Å off its clean site. The film's sites are counted from that form, and other such forms may be lower.", "The state on the face isn't the lowest that was found. A structure with one of the layer's guests under the face lies 0.45 eV lower, in rev-vdW-DF2 on the structures' mesh, and such structures weren't sought for themselves.", "The shallow state isn't the lowest that was found. A structure with a further guest on another site lies 0.84 eV lower, in rev-vdW-DF2 on the structures' mesh, and such structures weren't sought for themselves.", "The top before the shallow state is mainly a motion of other atoms than the one that goes in, so its prefactors are rough.", "The top before the deep state is mainly a motion of other atoms than the one that goes in, so its prefactors are rough."]}, "run_times": ["rev-vdW-DF2 single points on a crystal at several volumes in VASP (4 atoms): 546 s on 16 vCPUs (AMD EPYC).", "RPBE single points on a crystal at several volumes in VASP (4 atoms): 60 s on 16 vCPUs (AMD EPYC).", "BEEF-vdW single points on a crystal at several volumes in VASP (4 atoms): 553 s on 16 vCPUs (AMD EPYC).", "r²SCAN+rVV10 single points on a crystal at several volumes in VASP (4 atoms): 242 s on 16 vCPUs (AMD EPYC).", "a search with the learned potential PET-MAD, 11 runs (54 to 61 atoms): 27 to 5,328 s each on 16 vCPUs (AMD EPYC, Intel Xeon).", "rev-vdW-DF2 relaxation of a slab in VASP, with the learned potential PET-MAD choosing the steps, 28 runs (54 to 61 atoms): 521 to 2,823 s each on 16 vCPUs (AMD EPYC, Intel Xeon).", "rev-vdW-DF2 single point on a slab in VASP, with Bader's charges by critic2, 9 runs (54 to 61 atoms): 472 to 1,185 s each on 16 vCPUs (AMD EPYC, Intel Xeon).", "RPBE, BEEF-vdW and r²SCAN+rVV10 single points on a slab in VASP, 6 runs (54 to 61 atoms): 2,288 to 3,835 s each on 16 vCPUs (AMD EPYC, Intel Xeon).", "rev-vdW-DF2 test for spin in VASP (54 atoms): 953 s on 16 vCPUs (AMD EPYC).", "rev-vdW-DF2 test for spin, force constants of a guest, and single point without it in VASP, 4 runs (61 atoms): 1,336 to 1,896 s each on 16 vCPUs (AMD EPYC, Intel Xeon).", "rev-vdW-DF2 test for spin, force constants of a guest, and single point without it in VASP (61 atoms): 959 s on 32 vCPUs (AMD EPYC).", "rev-vdW-DF2 search for a saddle in VASP, with the learned potential PET-MAD choosing the steps, 6 runs (61 atoms): 1,338 to 2,851 s each on 16 vCPUs (AMD EPYC, Intel Xeon).", "rev-vdW-DF2 relaxations from a saddle's two sides in VASP, with the learned potential PET-MAD choosing the steps, 2 runs (61 atoms): 1,625 to 1,800 s each on 16 vCPUs (AMD EPYC).", "rev-vdW-DF2 band between two minima in VASP, with the learned potential PET-MAD choosing the steps (61 atoms): 4,556 s on 32 vCPUs (Intel Xeon).", "rev-vdW-DF2 relaxation of a molecule, and its single points in four functionals, in VASP, 2 runs (2 to 3 atoms): 132 to 209 s each on 16 vCPUs (AMD EPYC)."]}